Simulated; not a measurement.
{"formula": "ZnSnO2", "space_group": "C2/m", "property": "Bader charges", "method": {"name": "r²SCAN, with Bader's analysis of the density", "program": "our DFT code", "known_error": "In our tests on over 100 crystals, our DFT code's and VASP's mean charges of an element differed by 0.01 e in the median, and by about 0.3 e at most, in perchlorates, where our DFT code's match a calculation with all the electrons."}, "notes": ["Sites are numbered by element in the order of the structure's list, and are given only where an element's atoms differ by 0.05 e or more.", "A Bader charge is not an oxidation state: in a salt it's usually smaller, and in an alloy it also counts how the atoms share the space.", "Our own script averages the atoms' charges, and gives any maximum of the density on a bond between two like atoms of a non-metal or metalloid to those atoms.", "The values leave out spin–orbit coupling.", "The remaining notes are on the crystal's structure and ground state.", "The gap of an oxide of Zn, Cd, In or tetravalent Sn in r²SCAN is often half the real one."], "caution": "The crystal's structure or ground state is in some doubt; see the notes after the results.", "structure": {"cell": {"a": 16.065, "b": 3.383, "c": 11.895, "beta": 130.9}, "sites": [["Zn", "4i", 0.0848, 0, 0.1935], ["Zn", "4i", 0.1843, 0, 0.5887], ["Sn", "4i", 0.3209, 0, 0.9442], ["Sn", "4i", 0.4839, 0, 0.3318], ["O", "4i", 0.0752, 0, 0.976], ["O", "4i", 0.0879, 0, 0.3661], ["O", "4i", 0.3351, 0, 0.7736], ["O", "4i", 0.392, 0, 0.4347]], "relaxed_in": "r²SCAN", "starting_structure": "a calculated one from the Alexandria database"}, "values": {"mean_charges_e": {"Zn": 1.3, "Sn": 1.31, "O": -1.3}, "charges_of_unlike_sites_e": {"Sn1": 1.28, "Sn2": 1.34}, "mean_basin_volumes_Å3": {"Zn": 11.2, "Sn": 22.1, "O": 13.9}}, "ground_state": {"method": "r²SCAN", "program": "our DFT code", "energy_above_hull_meV_per_atom": 128, "magnetic_order": "none"}, "notes_on_the_results": {"notes": ["The remaining notes are on the crystal's structure and ground state.", "The crystal's relaxation began in space group P-1 with 16 atoms in the primitive cell, and ended within 0.03 Å of the higher symmetry of space group C2/m.", "Learned potentials relaxed some other structures of this formula and put them higher, and DFT didn't calculate them, so one may still be lower."]}, "run_times": {"this_property": ["Our DFT code, r²SCAN single point with Bader charges (16 atoms, 176 k-points): 15 s on 16 vCPUs (AMD EPYC)."]}}